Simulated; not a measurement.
{"formula": "K3NaW2O8", "space_group": "C2/c", "property": "orbital make-up of the electronic states", "method": {"name": "r²SCAN, with Löwdin's projections of the states", "program": "our DFT code", "known_error": "In our tests on 61 crystals, our DFT code and VASP agreed within 0.05 eV on a centre and 1 point on a share nine times in ten, but another choice of orbitals often changes a share by 10 to 60% of itself, and typically moves a centre by 0.1 eV, or by 0.3 for an early metal's d and 0.7 for a metal's p."}, "notes": ["Our DFT code projects the states on free atoms' orbitals, made orthogonal by Löwdin's method, and our own script averages over energy, so counts and shares are approximate.", "A shell's centre is the mean energy of the middle 80% of its filled states, over all its element's atoms, and its marks are the means around their 10% and 90% points. Its count includes its share of the bonds, so a formally empty shell has one too.", "What a shell has below the lowest energy that is counted, as in the 2s bands of N, O and F, is left out, so its count can be short.", "Energies are from the valence-band top, and states are counted down to −12 eV, or −17 for K 3p. A shell may have gaps between its marks, so its centre is a mean and needn't be a level. Weight in a distant band can pull a mark far out, and the centre too.", "The shares of the highest filled and the lowest empty state are means over any states that are degenerate with them. Those within 0.3 eV can differ, since a flatter band nearby can outweigh that state.", "The rest of the states lies in shells that aren't named, such as most elements' outer s, or in no orbital, as between the atoms. At the lowest empty state it is so large that the named shells are a poor description. Most metals' empty p shells aren't projected on, so their neighbours' counts and shares take in part of that weight.", "These states are calculated without spin–orbit coupling, which would split W 5d.", "The remaining notes are on the crystal's structure and ground state.", "In a wide-gap oxide of Ti, V, Nb, Ta, Mo or W, the gap in r²SCAN is typically 0 to 15% below the measured edge of absorption, by our tests."], "values": {"filled_shells": {"K 3p": {"electrons_per_atom": 6.0, "centre_eV": -10.91, "lower_mark_eV": -11.1, "upper_mark_eV": -10.6}, "W 5d": {"electrons_per_atom": 3.2, "centre_eV": -2.97, "lower_mark_eV": -3.3, "upper_mark_eV": -2.7}, "O 2p": {"electrons_per_atom": 4.9, "centre_eV": -1.41, "lower_mark_eV": -3.1, "upper_mark_eV": -0.2}}, "shares_within_0.3_eV_of_the_valence_band_top_percent": {"O 2p": 98, "the rest": 2}, "shares_within_0.3_eV_of_the_conduction_band_bottom_percent": {"W 5d": 54, "O 2p": 32, "the rest": 14}, "shares_of_the_highest_filled_state_percent": {"O 2p": 98, "the rest": 2}, "shares_of_the_lowest_empty_state_percent": {"W 5d": 3, "O 2p": 2, "the rest": 95}}, "structure": {"cell": {"a": 10.406, "b": 6.04, "c": 15.212, "beta": 90.62}, "sites": [["K", "4e", 0, 0.066, 0.25], ["K", "8f", 0.173, 0.4726, 0.9155], ["Na", "4a", 0, 0, 0], ["W", "8f", 0.1613, 0.4751, 0.6391], ["O", "8f", 0.0721, 0.2257, 0.6243], ["O", "8f", 0.0795, 0.3111, 0.0801], ["O", "8f", 0.1759, 0.4401, 0.2505], ["O", "8f", 0.1858, 0.0529, 0.4116]], "relaxed_in": "r²SCAN", "starting_structure": "a measured one from the Crystallography Open Database"}, "ground_state": {"method": "r²SCAN", "program": "our DFT code", "energy_above_hull_meV_per_atom": 4, "magnetic_order": "none"}, "notes_on_the_results": {"notes": ["The highest energy at which K 3p holds most of the states is −10.62 eV, and the next band begins 7.10 eV above that."]}, "run_times": {"this_property": ["Our DFT code, r²SCAN single point with density of states (28 atoms, 75 k-points, 484-point k-mesh for the density of states): 67 s on 16 vCPUs (AMD EPYC)."]}}